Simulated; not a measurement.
{"formula": "C6H16N2O6P2Pb", "space_group": "C2/c", "property": "refractive index and optical absorption", "method": {"name": "r²SCAN with spin–orbit coupling, by independent particles, with the shift that would give HSE06's gap without the coupling, and without excitons, local fields or phonons", "program": "dft", "known_error": "In our tests it missed 15 measured gaps of compounds of Tl, Pb or Bi by 0.4 eV on average, mostly too low, and eight refractive indices were 4% too high."}, "notes": ["Each transition is smeared by 0.1 eV, which limits how well an onset is placed.", "Local fields would lower the index and the absorption most for light polarised perpendicular to its chains.", "The remaining notes are on the crystal's structure and ground state.", "The gap in r²SCAN+rVV10 is typically 20 to 30% too narrow, by our tests.", "With spin–orbit coupling a gap in r²SCAN+rVV10 is usually too narrow, so it needn't be nearer the real one than the gap without."], "values": {"refractive_index_at_long_wavelengths": 1.71, "electronic_permittivity": 2.91, "refractive_index_at_589_nm": 1.73, "refractive_index_at_589_nm_by_polarisation": {"nearly perpendicular to the ab plane": 1.71, "along b": 1.74, "at 4° from a": 1.75}, "birefringence_at_long_wavelengths": 0.038, "birefringence_at_589_nm": 0.04, "abbe_number": 39, "onset_of_direct_absorption_at_1_per_μm_eV": 5.02, "onset_above_band_gap_eV": 0.44, "onset_of_direct_absorption_at_10_per_μm_eV": 5.15, "direct_absorption_at_589_nm_per_μm": 0, "efficiency_of_an_ideal_solar_cell_0.5_μm_thick_by_direct_absorption_percent": 0.0}, "structure": {"cell": {"a": 17.148, "b": 8.774, "c": 8.237, "beta": 105.54}, "sites": [["N", "8f", 0.0888, 0.2428, 0.3476], ["H", "8f", 0.0505, 0.1191, 0.1228], ["H", "8f", 0.0479, 0.2036, 0.5646], ["H", "8f", 0.0722, 0.0056, 0.3055], ["H", "8f", 0.1386, 0.3091, 0.5992], ["H", "8f", 0.1398, 0.1085, 0.5649], ["H", "8f", 0.1934, 0.1523, 0.945], ["H", "8f", 0.204, 0.1628, 0.3305], ["H", "8f", 0.1998, 0.3559, 0.3927], ["Pb", "4e", 0, 0.4834, 0.25], ["C", "8f", 0.0443, 0.113, 0.2509], ["C", "8f", 0.1048, 0.2138, 0.5299], ["C", "8f", 0.1671, 0.2672, 0.3078], ["P", "8f", 0.1585, 0.3372, 0.0955], ["O", "8f", 0.0822, 0.4339, 0.0505], ["O", "8f", 0.1425, 0.1985, 0.9694], ["O", "8f", 0.236, 0.4183, 0.0962]], "relaxed_in": "r²SCAN+rVV10", "starting_structure": "a measured one from the Crystallography Open Database"}, "ground_state": {"method": "r²SCAN+rVV10", "program": "dft", "energy_above_hull_meV_per_atom": 126, "magnetic_order": "none"}, "notes_on_the_results": {"notes": ["Every transition is moved up by 0.76 eV, which without the coupling would make the least direct gap 5.20 eV, as in HSE06. The coupling narrows r²SCAN's least direct gap by 0.58 eV, to 3.86 eV, which the shift makes 4.62 eV. It narrows r²SCAN's band gap by 0.53 eV, and the same change turns the 5.12 eV in HSE06 into 4.58 eV.", "Direct absorption that is under 1 per μm, but can still matter in a thick piece, begins at the least direct gap of 4.62 eV.", "The polarisations' onsets lie close together: their spread, from where one reaches 1 per μm to where all do, is 0.07 eV.", "Up to 12 eV, the mean ε₂, smoothed, has peaks of 2.0 at 5.3 eV, 2.1 at 6.6 eV and 2.0 at 9.2 eV.", "Without the coupling, by the same functional and shift, absorption would reach 1 per μm at 5.43 eV, which is 0.31 eV above its band gap of 5.12 eV; the spread between polarisations would be 1.02 eV; the index at 589 nm would be 1.72; the Abbe number would be 43.6; a film's efficiency would be 0.0%."]}, "run_times": {"this_property": ["r²SCAN single point, 2 runs (66 atoms): 9 s (24 k-points) and 17 s (72 k-points) on 16 vCPUs (AMD EPYC).", "r²SCAN single point with band energies, 2 runs (66 atoms, 24 k-points): 17 s (bands at 29 k-points) and 23 s (bands at 54 k-points) on 16 vCPUs (AMD EPYC).", "HSE06 single point with band energies (66 atoms, 12 k-points, bands at 5 k-points): 48 s on 16 vCPUs (AMD EPYC).", "r²SCAN+SOC single point with band energies (66 atoms, 24 k-points, with a search for the band edges over many further k-points): 37 s on 16 vCPUs (AMD EPYC).", "r²SCAN+SOC single point with independent-particle optics (66 atoms, 48 k-points, 384-point k-mesh for the optics, 302 empty bands): 93 min on 32 vCPUs (AMD EPYC).", "r²SCAN single point with independent-particle optics, 2 runs (66 atoms, 151 empty bands): 6.6 min (48 k-points, 384-point k-mesh for the optics) and 6.7 min (32 k-points) on 16 vCPUs (AMD EPYC).", "Together these used 54 vCPU-hours."]}}